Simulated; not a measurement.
{"formula": "Cs2GaH5", "space_group": "I4mm", "property": "refractive index and optical absorption", "method": {"name": "r²SCAN by independent particles, moved to HSE06's gap, without excitons, local fields, phonons or spin–orbit coupling", "program": "dft", "known_error": "In our tests on 54 crystals with direct gaps over 1.2 eV, it missed the refractive index measured below the gap by 3% on average, while Abbe numbers were about a quarter too high, and absorption near the edge was often only half the measured."}, "notes": ["The onsets share the error of HSE06's gap. In our tests on 150 semiconductors to which it gave 1 to 4 eV, HSE06 missed the measured gap by 0.3 eV on average, and was up to about 1 eV too narrow in ionic ones.", "Coordinates of k are in the reciprocal axes of the conventional cell.", "The remaining notes are on the crystal's structure and ground state.", "The gap in r²SCAN is typically 20 to 30% too narrow, by our tests."], "values": {"refractive_index_at_long_wavelengths": 1.73, "electronic_permittivity": 3.01, "refractive_index_at_589_nm": 1.79, "refractive_index_at_589_nm_by_polarisation": {"across c": 1.82, "along c": 1.72}, "birefringence_at_long_wavelengths": 0.073, "birefringence_at_589_nm": 0.097, "abbe_number": null, "onset_of_direct_absorption_at_1_per_μm_eV": 2.99, "onset_above_band_gap_eV": 0.25, "onset_of_direct_absorption_at_10_per_μm_eV": 4.87, "direct_absorption_at_589_nm_per_μm": 0, "efficiency_of_an_ideal_solar_cell_0.5_μm_thick_by_direct_absorption_percent": 4.8}, "structure": {"cell": {"a": 6.433, "c": 8.155}, "sites": [["Cs", "4b", 0, 0.5, 0], ["Ga", "2a", 0, 0, 0.2176], ["H", "2a", 0, 0, 0.0203], ["H", "8c", 0.185, 0.185, 0.263]], "relaxed_in": "r²SCAN", "starting_structure": "a calculated one from the Alexandria database"}, "ground_state": {"method": "r²SCAN", "program": "dft", "energy_above_hull_meV_per_atom": 51, "magnetic_order": "none"}, "notes_on_the_results": {"notes": ["Every transition is moved up by 0.61 eV, which makes the least direct gap 2.74 eV, as in HSE06. That is also its band gap.", "The transition across r²SCAN's least direct gap, at the zone-boundary point k = (0, 0, 1), is forbidden or nearly so: its Kane energy 2|p|²/m is under 0.01 eV. The first transition at that point whose mean Kane energy is 1 eV or more lies 2.27 eV higher.", "Some polarisation reaches 1 per μm at 2.93 eV, and at 3.88 eV all of them do, a spread of 0.96 eV. By axis, it is first reached at 2.93 eV across c and 3.88 eV along c.", "Up to 10 eV, the mean ε₂, smoothed by 0.1 eV, has peaks of 0.68 at 4.1 eV, 3.3 at 6.3 eV, 3.7 at 7.3 eV and 3.4 at 9.5 eV.", "The mean index rises by 0.0489 from 656 to 486 nm, for an Abbe number of 16.1, which doesn't count, since the crystal absorbs at or near those wavelengths.", "Sunlight (AM1.5G) offers 3.6 mA/cm² above the band gap of 2.74 eV, of which a film 500 nm thick on a mirror, with no reflection at its front, absorbs 2.1. With only the radiative loss of a perfect absorber with that gap, a film's efficiency would be 4.8%."]}, "run_times": {"this_property": ["HSE06 single point with band energies (8 atoms, 75 k-points, bands at 3 k-points): 10 s on 16 vCPUs (Intel Xeon).", "r²SCAN single point with independent-particle optics (8 atoms, 5×5×5 k-mesh, 51 bands, k·p interpolation between the k-points): 32 s on 4 vCPUs (Intel Xeon).", "r²SCAN single point with independent-particle optics (8 atoms, 5×5×5 k-mesh, 1 k-point for the optics, 14 empty bands): 13 s on 4 vCPUs (Intel Xeon).", "Together these used 5.7 vCPU-minutes."]}}